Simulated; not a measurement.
{"formula": "ZrSe2", "space_group": "P-3m1", "property": "large polarons", "method": {"name": "r²SCAN+rVV10, by Fröhlich's model and Feynman's solution of it, from the band masses, the Born charges and the vibrations at Γ, with the response to a field in r²SCAN", "program": "dft", "known_error": "In our tests on six simple semiconductors and halides, the electrons' coupling lay within 20% of the value that follows from measurements in five (listed by Devreese, arXiv:cond-mat/0004497) and was half of it in CuCl (whose measured phonon we took from memory), and holes, edges of d or f bands and compounds of Pb, Bi or Po weren't tested."}, "notes": ["Spin–orbit coupling is left out. Where an edge is made of the levels of Se, other than s levels, it can change that carrier's mass severalfold, and the other values change with the mass.", "Masses are in electron masses, at the polar phonons' energy from each band edge, and α is the Fröhlich coupling. The model leaves out short-range forces, which can trap a carrier whatever its α."], "caution": "Some of these results are doubtful; see the notes after them.", "structure": {"cell": {"a": 3.788, "c": 6.183}, "sites": [["Zr", "1a", 0, 0, 0], ["Se", "2d", "1/3", "2/3", 0.2537]], "relaxed_in": "r²SCAN+rVV10", "starting_structure": "a calculated one from the Materials Project"}, "values": {"electron_frohlich_coupling": 1.19, "electron_polaron_binding_meV": 32, "electron_polaron_mass_m_e": 0.69, "hole_frohlich_coupling": 1.48, "hole_polaron_binding_meV": 42, "hole_polaron_mass_m_e": 0.9, "mean_longitudinal_polar_phonon_meV": 27}, "ground_state": {"method": "r²SCAN+rVV10", "program": "dft", "energy_above_hull_meV_per_atom": 0, "magnetic_order": "none"}, "notes_on_the_results": {"notes": ["ε∞ is 10.63 and ε₀ is 40.1, and 1/ε∞ − 1/ε₀, as a mean over directions, is 0.0654. The longitudinal polar modes that screen most lie between 21 and 32 meV.", "Electrons, at L: the conductivity mass is 0.52, and α uses ⟨√m⟩² = 0.64. Summed over the polar modes, α is 1.19, and with a mean phonon of 26 meV the length √(ħ/2mω) is 15.0 Å. The polaron is bound by 32.0 meV, and its mass is 0.69. With the band's anisotropy, the coupling adds to the polaron's mass, to first order, as α = 1.51 would in a round band. By direction and band, the masses run from about 0.25 to 2.6 or more, so one mass stands for them only roughly.", "Holes, at Γ: the conductivity mass is 0.53, and α uses ⟨√m⟩² = 1.1. Summed over the polar modes, α is 1.48, and with a mean phonon of 28 meV the length √(ħ/2mω) is 11.2 Å. The polaron is bound by 42.1 meV, and its mass is 0.90. With the band's anisotropy, the coupling adds to the polaron's mass, to first order, as α = 2.81 would in a round band. By direction and band, the masses run from about 0.16 to 5.9 or more, so one mass stands for them only roughly.", "Each band within 0.12 eV of an edge is calculated out to 0.4 Å⁻¹ from it, and interpolated smoothly between the calculated directions. The conductivity mass is from the carriers' mean squared speed in those bands, by Boltzmann's weights. Their kT is set to two fifths of the phonons' energy, so that a parabolic band's current would be carried at that energy.", "For the coupling and the range of masses, a band is taken as a parabola in each direction, which understates α and the polaron's mass where it flattens further out. Where it doesn't reach the phonons' energy, the parabola is fitted where it comes nearest to that, and is rough. In the coupling, a split-off band counts by its Boltzmann factor at 300 K, or is left out if it's over 0.04 eV away and flat in some direction. A polaron's mass is the conductivity mass times the factor that Feynman's whole solution gives for the ellipsoid that best fits its band.", "With so narrow a calculated gap, ε∞ and a light band's mass can be far off, and the polarons' values with them.", "The remaining notes are on the crystal's structure and ground state.", "At its size, the gap in r²SCAN+rVV10 is typically 20 to 40% too narrow, by our tests, and can be under half the real one."]}, "run_times": {"this_property": ["r²SCAN+rVV10 finite-difference Γ-point phonons with their ground state (3 atoms, 320 k-points): 16 s on 16 vCPUs (AMD EPYC).", "r²SCAN DFPT permittivity and Born charges with their ground state (3 atoms, 320 k-points, 1,568-point k-mesh for the field's response in a reduced basis): 4.8 min on 4 vCPUs (Intel Xeon).", "r²SCAN+rVV10 single point with band energies, 3 runs (3 atoms, 320 k-points): from 4 s (bands at 56 k-points) to 17 s (bands at 169 k-points) on 4 vCPUs (Intel Xeon), summing to 26 s.", "Together these used 25 vCPU-minutes."]}}